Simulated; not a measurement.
{"formula": "C12H11BrN2O", "space_group": "P-1", "property": "refractive index and optical absorption", "method": {"name": "r²SCAN+rVV10 by independent particles, moved to HSE06's gap, without excitons, local fields, phonons or spin–orbit coupling", "program": "dft", "known_error": "In our tests on three crystals of molecules or rare-gas atoms the refractive index was 6 to 9% too high, partly because their relaxed cells are denser than the measured ones."}, "notes": ["Local fields, which are strong in a molecule or a molecular ion, would lower the index most along its bonds, and can halve the birefringence, though they hardly changed a carbonate's.", "The onsets rest on HSE06's gap, which is too narrow in such crystals, and leave out excitons, which lower a real edge and so take back much of that error, or reverse it. In our two tests, that gap lay 0.3 and 0.4 eV above the measured edge of absorption.", "Coordinates of k are in the reciprocal axes of the conventional cell.", "The remaining notes are on the crystal's structure and ground state.", "In a crystal of molecules, the gap in r²SCAN+rVV10 was typically 35 to 45% narrower than by G₀W₀ in our tests."], "structure": {"cell": {"a": 7.043, "b": 7.16, "c": 11.742, "alpha": 96.66, "beta": 108.75, "gamma": 101.04}, "sites": [["C", "2i", 0.0022, 0.4786, 0.2527], ["C", "2i", 0.0344, 0.1501, 0.2053], ["C", "2i", 0.0555, 0.6981, 0.8271], ["C", "2i", 0.14, 0.7379, 0.0478], ["C", "2i", 0.1478, 0.4973, 0.3682], ["C", "2i", 0.1844, 0.1756, 0.3204], ["C", "2i", 0.2412, 0.3493, 0.4034], ["C", "2i", 0.3696, 0.1702, 0.6942], ["C", "2i", 0.4109, 0.7327, 0.9619], ["C", "2i", 0.4791, 0.7867, 0.1775], ["C", "2i", 0.4762, 0.7188, 0.8533], ["C", "2i", 0.4507, 0.2399, 0.9211], ["H", "2i", 0.0095, 0.9852, 0.8594], ["H", "2i", 0.0607, 0.4014, 0.7767], ["H", "2i", 0.2568, 0.0583, 0.3449], ["H", "2i", 0.2375, 0.0511, 0.6824], ["H", "2i", 0.3562, 0.369, 0.4937], ["H", "2i", 0.2903, 0.2345, 0.9077], ["H", "2i", 0.3051, 0.295, 0.6733], ["H", "2i", 0.4078, 0.576, 0.7943], ["H", "2i", 0.3564, 0.2561, 0.1164], ["H", "2i", 0.4248, 0.8233, 0.797], ["H", "2i", 0.4446, 0.136, 0.6293], ["O", "2i", 0.0463, 0.284, 0.9727], ["N", "2i", 0.209, 0.7239, 0.9467], ["N", "2i", 0.2837, 0.7784, 0.1628], ["Br", "2i", 0.2188, 0.7329, 0.4826]], "relaxed_in": "r²SCAN+rVV10", "starting_structure": "a measured one from the Crystallography Open Database"}, "values": {"refractive_index_at_long_wavelengths": 1.79, "electronic_permittivity": 3.21, "refractive_index_at_589_nm": 1.84, "refractive_index_at_589_nm_by_polarisation": {"at 45° from b": 1.69, "at 35° from a": 1.84, "at 41° from c": 1.98}, "birefringence_at_long_wavelengths": 0.265, "birefringence_at_589_nm": 0.297, "abbe_number": 22, "onset_of_direct_absorption_at_1_per_μm_eV": 4.09, "onset_above_band_gap_eV": 0.06, "onset_of_direct_absorption_at_10_per_μm_eV": 4.13, "direct_absorption_at_589_nm_per_μm": 0, "efficiency_of_an_ideal_solar_cell_0.5_μm_thick_by_direct_absorption_percent": 0.0}, "ground_state": {"method": "r²SCAN+rVV10", "program": "dft", "energy_above_hull_meV_per_atom": 235, "magnetic_order": "none"}, "notes_on_the_results": {"notes": ["Every transition is moved up by 0.78 eV, which makes the least direct gap 4.09 eV, as in HSE06. The band gap in HSE06 is 4.03 eV, and without phonons nothing is absorbed between the two.", "The transition across r²SCAN+rVV10's least direct gap, at a point near k = (−0.45, 0.17, 0.42), is weak: its Kane energy 2|p|²/m is 0.57 eV, as a mean over polarisations. The first transition at that point whose mean Kane energy is 1 eV or more lies 1.55 eV higher. But absorption is strong just above that gap, so the transition across the least direct gap doesn't describe the edge.", "Some polarisation reaches 1 per μm at 4.09 eV, and at 4.39 eV all of them do, a spread of 0.30 eV. The first polarisation lies at 12° from c and the last at 36° from a, 81° apart.", "Up to 11 eV, the mean ε₂, smoothed by 0.1 eV, has 5 peaks, of which the lowest in energy and the most prominent are 1.7 at 4.4 eV, 5.2 at 5.8 eV, 3.7 at 6.4 eV and 1.8 at 9.1 eV.", "The remaining notes are on the crystal's structure and ground state.", "Its volume ends 8% smaller than in the measured structure from which it began. The calculation leaves out thermal and zero-point expansion."]}, "run_times": {"this_property": ["HSE06 single point with band energies (54 atoms, 12 k-points, bands at 5 k-points): 47 s on 16 vCPUs (Intel Xeon).", "r²SCAN+rVV10 single point with independent-particle optics (54 atoms, 40 k-points, 20-point k-mesh for the optics, 213 bands, k·p interpolation between the k-points): 64 s on 16 vCPUs (Intel Xeon).", "r²SCAN+rVV10 single point with independent-particle optics (54 atoms, 40 k-points, 1 k-point for the optics, 76 empty bands): 39 s on 16 vCPUs (Intel Xeon).", "Together these used 40 vCPU-minutes."]}}